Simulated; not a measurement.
{"material": "amorphous Hf₄₈La₂₉Al₂₃ oxide", "family": "amorphous high-κ oxides", "design": {"base": "Hf", "second": "La", "second_percent": 29, "third": "Al", "third_percent": 23, "fourth": null, "fourth_percent": 0, "nitrogen": 0}, "nominal_atomic_percent": {"Al": 8.39, "Hf": 17.52, "La": 10.58, "O": 63.5}, "method": "One cell of this glass, which learned potentials quenched from the melt and DFT then relaxed. One cell's values scatter about the glass's. Springs kept the hot anions from pairing. So fast a quench leaves more disorder than a real glass has, and the composition may really crystallise or unmix. VASP then calculated the cells in r²SCAN+rVV10 at one k-point, without spin. A learned potential proposes how the ions follow a strain or a field, and directions in which it slides are pinned. That can leave one cell's modulus a fifth too high. The moduli are Voigt's averages, an upper bound. Neighbours are counted within 1.32 times the cation's usual distance to its three nearest anions, and their means are over the cations. The mean bond length averages each kind of bond's median. The formation energy is from the elements' crystals and molecules, with no correction. The electrons' responses are plain r²SCAN's. The spectrum is of independent electrons on a finer mesh, with the empty bands raised by HSE06's shift. Tauc's line is fitted where α is 30,000 to 200,000 per cm, and no gap is given where it ends well below the cells' lowest transitions. The index is at 633 nm, from ε∞ in a finite field, with that spectrum's dispersion.", "check_against_measurements": {"summary": "Against measurements on dense films and bulk glasses of oxides and oxynitrides, this method's mean error, and its root-mean-square error in a change, were: density 1% low and 5% (45 cases); Young's modulus 18% low and 21% (29 cases); index 1% high and 3% (34 cases); dielectric constant κ 3% low and 37% (76 cases); Tauc gap 13% low and 23% (31 cases, and 1 with no value). Over amorphous materials of all sorts, they were 1% high and 2% for 50 bond lengths, and 1% high and 13% for 53 coordination numbers. No formation energy or thermal conductivity was compared.", "properties": {"density": {"bar": "met", "least_change_taken_as_resolved": "12%"}, "Young's modulus": {"bar": "missed, with an error in a change of 21% (23% among films), against a bar of 11% and 64% for predicting no change", "least_change_taken_as_resolved": "26%"}, "refractive index": {"bar": "missed, with an error in a change of 4.1% among films, against a bar of 3.5% and 19% for predicting no change", "least_change_taken_as_resolved": "7%"}, "dielectric constant κ": {"bar": "missed, with an error in a change of 37% (45% among films), against a bar of 15% and 90% for predicting no change", "least_change_taken_as_resolved": "57%"}, "Tauc gap": {"bar": "missed, with an error in a change of 23%, against a bar of 9% and 39% for predicting no change", "least_change_taken_as_resolved": "26%"}, "mean bond length": {"bar": "missed, with an error in a change of 2.7% among films, against a bar of 2% and 22% for predicting no change", "least_change_taken_as_resolved": "4%"}, "mean coordination number": {"bar": "missed, with an error in a change of 13% (15% among films), against a bar of 10% and 69% for predicting no change", "least_change_taken_as_resolved": "17%"}}}, "atoms_in_the_cell": {"Al": 9, "Hf": 18, "La": 11, "O": 66}, "density_g_per_cm3": 7.116, "youngs_modulus_gpa": 106.271, "mean_coordination": 6.0, "mean_bond_length_angstrom": 2.189, "formation_energy_ev_per_atom": -3.621, "static_dielectric_constant": 18.105, "refractive_index": 1.985, "tauc_gap_ev": 5.613, "bulk_modulus_gpa": 97.728, "shear_modulus_gpa": 40.292, "electronic_dielectric_constant": 3.833, "hse06_gap_between_levels_at_gamma_ev": 5.095, "failures": [], "structure_from_the_learned_potential": {"cubic_cell_side_angstrom": 11.238, "positions_angstrom": {"Al": [[8.336, 2.07, 0.609], [1.111, 7.694, 7.29], [1.869, 8.61, 10.061], [10.994, 1.623, 6.777], [5.86, 6.483, 5.421], [4.295, 10.42, 4.423], [1.326, 5.316, 2.839], [11.208, 3.262, 0.788], [6.274, 5.375, 2.857]], "Hf": [[9.381, 3.052, 8.84], [9.994, 1.482, 3.391], [2.316, 2.111, 4.283], [6.27, 4.181, 0.256], [3.311, 4.133, 0.983], [4.75, 9.899, 10.14], [8.279, 3.798, 5.403], [6.93, 4.82, 8.096], [5.765, 8.672, 7.337], [5.385, 2.428, 3.46], [1.668, 8.124, 4.433], [4.707, 2.018, 9.234], [8.93, 7.213, 6.641], [7.831, 9.103, 3.992], [1.433, 3.327, 9.447], [10.829, 10.2, 5.479], [7.845, 10.822, 9.721], [10.958, 11.071, 9.422]], "La": [[7.646, 7.41, 10.366], [2.713, 0.127, 7.403], [0.442, 4.663, 5.933], [4.335, 7.808, 1.817], [9.398, 5.829, 2.541], [11.102, 6.183, 9.994], [10.383, 9.233, 1.158], [6.849, 0.75, 6.534], [6.478, 11.042, 1.582], [2.473, 0.54, 0.944], [4.02, 6.174, 9.277]], "O": [[1.712, 6.72, 5.949], [9.022, 8.064, 2.919], [0.673, 1.281, 3.119], [4.361, 10.252, 0.967], [0.296, 11.188, 0.09], [9.576, 9.654, 9.934], [9.809, 3.293, 4.119], [1.356, 9.97, 9.103], [4.627, 5.569, 0.269], [2.303, 4.879, 10.508], [7.138, 5.752, 1.357], [10.648, 7.391, 7.681], [1.594, 2.695, 0.336], [6.297, 9.018, 2.774], [9.446, 5.648, 5.565], [4.208, 9.737, 8.1], [8.966, 5.024, 8.628], [9.278, 9.06, 5.723], [7.912, 3.132, 10.502], [2.904, 0.163, 4.959], [0.545, 6.727, 3.495], [6.927, 2.341, 1.623], [7.242, 9.995, 7.95], [4.643, 2.934, 11.139], [1.25, 2.205, 6.04], [8.7, 10.908, 3.333], [8.459, 0.366, 0.315], [1.874, 7.342, 8.817], [6.738, 9.491, 10.973], [6.052, 0.537, 9.939], [3.404, 8.92, 3.753], [0.167, 4.761, 1.64], [10.079, 0.838, 5.341], [7.63, 4.79, 3.724], [0.047, 11.147, 7.259], [4.953, 1.166, 7.435], [3.334, 2.312, 2.363], [4.126, 2.784, 4.86], [3.483, 0.349, 10.022], [8.998, 0.942, 8.794], [2.806, 5.778, 2.098], [6.713, 5.085, 6.1], [5.548, 10.005, 5.626], [9.576, 6.996, 0.388], [5.173, 0.422, 3.459], [7.465, 7.056, 7.94], [10.675, 3.748, 10.409], [7.152, 7.751, 5.452], [5.182, 3.932, 8.61], [2.844, 2.371, 8.549], [0.061, 1.899, 8.729], [1.586, 4.035, 3.986], [5.516, 8.038, 9.301], [4.826, 6.981, 6.741], [9.838, 2.399, 1.468], [0.729, 8.122, 0.028], [9.971, 3.084, 6.815], [5.208, 4.121, 2.256], [0.828, 4.709, 8.209], [0.36, 9.507, 3.76], [6.589, 5.494, 9.979], [3.441, 8.387, 10.762], [7.068, 2.295, 4.711], [5.316, 6.474, 3.765], [1.231, 9.13, 6.208], [7.617, 3.016, 7.474]]}}, "structure_relaxed_by_dft": {"cubic_cell_side_angstrom": 11.212, "positions_angstrom": {"Al": [[8.303, 2.052, 0.607], [1.096, 7.712, 7.288], [1.86, 8.604, 10.056], [10.961, 1.629, 6.76], [5.829, 6.448, 5.413], [4.296, 10.38, 4.404], [1.326, 5.309, 2.856], [11.181, 3.243, 0.793], [6.274, 5.369, 2.844]], "Hf": [[9.344, 3.06, 8.818], [9.959, 1.523, 3.394], [2.337, 2.119, 4.279], [6.251, 4.178, 0.262], [3.291, 4.152, 0.99], [4.749, 9.876, 10.111], [8.28, 3.795, 5.388], [6.876, 4.811, 8.046], [5.77, 8.63, 7.32], [5.403, 2.419, 3.44], [1.654, 8.093, 4.417], [4.705, 2.011, 9.21], [8.908, 7.215, 6.638], [7.796, 9.075, 4.002], [1.428, 3.303, 9.431], [10.803, 10.202, 5.424], [7.833, 10.783, 9.697], [10.927, 11.038, 9.37]], "La": [[7.617, 7.354, 10.361], [2.712, 0.133, 7.385], [0.438, 4.676, 5.912], [4.355, 7.768, 1.792], [9.402, 5.812, 2.545], [11.099, 6.161, 9.996], [10.315, 9.237, 1.153], [6.879, 0.732, 6.497], [6.474, 10.993, 1.584], [2.468, 0.527, 0.948], [3.992, 6.167, 9.245]], "O": [[1.72, 6.726, 5.964], [9.001, 8.039, 2.928], [0.667, 1.305, 3.118], [4.348, 10.232, 0.965], [0.288, 11.183, 0.066], [9.551, 9.622, 9.896], [9.851, 3.344, 4.114], [1.351, 9.936, 9.06], [4.603, 5.595, 0.289], [2.274, 4.881, 10.488], [7.105, 5.778, 1.336], [10.616, 7.382, 7.682], [1.589, 2.68, 0.328], [6.287, 8.969, 2.753], [9.419, 5.658, 5.551], [4.197, 9.693, 8.065], [8.915, 5.029, 8.619], [9.261, 9.047, 5.703], [7.879, 3.115, 10.477], [2.918, 0.163, 4.947], [0.495, 6.664, 3.554], [6.885, 2.312, 1.614], [7.228, 9.951, 7.935], [4.618, 2.976, 11.087], [1.25, 2.19, 6.02], [8.643, 10.882, 3.34], [8.468, 0.348, 0.322], [1.85, 7.333, 8.816], [6.73, 9.454, 10.95], [6.042, 0.533, 9.961], [3.396, 8.892, 3.748], [0.202, 4.745, 1.63], [10.013, 0.865, 5.337], [7.633, 4.75, 3.675], [0.029, 11.122, 7.225], [4.99, 1.123, 7.441], [3.352, 2.301, 2.355], [4.159, 2.783, 4.853], [3.478, 0.342, 9.982], [8.942, 0.948, 8.746], [2.802, 5.795, 2.128], [6.709, 5.057, 6.038], [5.568, 9.952, 5.592], [9.562, 6.974, 0.378], [5.178, 0.415, 3.459], [7.43, 7.045, 7.926], [10.649, 3.726, 10.388], [7.116, 7.72, 5.456], [5.13, 3.919, 8.538], [2.835, 2.333, 8.53], [0.044, 1.89, 8.695], [1.623, 4.029, 3.988], [5.496, 8.017, 9.293], [4.84, 6.891, 6.788], [9.78, 2.436, 1.477], [0.746, 8.142, 0.083], [9.943, 3.091, 6.797], [5.2, 4.124, 2.243], [0.825, 4.681, 8.191], [0.36, 9.48, 3.706], [6.524, 5.452, 9.936], [3.433, 8.376, 10.741], [7.115, 2.275, 4.668], [5.299, 6.443, 3.76], [1.199, 9.121, 6.169], [7.593, 3.017, 7.448]]}}, "run_times": ["melt and quench on the learned potential PET-MAD-S 1.6 (with VASP's single points, to correct its pressure), 6 runs (96 to 104 atoms): 4,519 to 7,268 s each on 4 vCPUs (AMD EPYC, Intel Xeon).", "r²SCAN+rVV10 relaxation in VASP, 6 runs (96 to 104 atoms): 409 to 1,961 s each on 16 vCPUs (AMD EPYC, Intel Xeon).", "r²SCAN response to a field in VASP, 4 runs (96 to 104 atoms): 1,260 to 3,441 s each on 16 vCPUs (AMD EPYC).", "r²SCAN+rVV10 force constants in VASP, 4 runs (96 to 104 atoms): 1,060 to 1,599 s each on 16 vCPUs (AMD EPYC).", "r²SCAN+rVV10 elastic constants in VASP, 6 runs (96 to 104 atoms): 1,046 to 2,458 s each on 16 vCPUs (AMD EPYC, Intel Xeon).", "HSE06 levels in VASP, 4 runs (96 to 104 atoms): 301 to 521 s each on 16 vCPUs (AMD EPYC, Intel Xeon).", "r²SCAN optical spectrum in VASP, 4 runs (96 to 104 atoms): 544 to 1,305 s each on 16 vCPUs (AMD EPYC, Intel Xeon)."]}